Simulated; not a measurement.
{"formula": "PbCd(BO3)2", "space_group": "R-3", "property": "Bader charges", "method": {"name": "r²SCAN, with Bader's analysis of the density", "program": "our DFT code", "known_error": "In our tests on over 100 crystals, our DFT code's and VASP's mean charges of an element differed by 0.01 e in the median, and by about 0.3 e at most, in perchlorates, where our DFT code's match a calculation with all the electrons."}, "notes": ["A Bader charge is not an oxidation state: in a salt it's usually smaller, and in an alloy it also counts how the atoms share the space.", "Our own script averages the atoms' charges, and gives any maximum of the density on a bond between two like atoms of a non-metal or metalloid to those atoms.", "The values leave out spin–orbit coupling.", "The remaining notes are on the crystal's structure and ground state.", "The gap of an oxide of Zn, Cd, In or tetravalent Sn in r²SCAN is often half the real one."], "values": {"mean_charges_e": {"Pb": 2.25, "Cd": 1.44, "B": 2.41, "O": -1.42}, "mean_basin_volumes_Å3": {"Pb": 13.5, "Cd": 14.1, "B": 1.6, "O": 13.7}}, "structure": {"cell": {"a": 4.934, "c": 16.084}, "sites": [["Pb", "3a", 0, 0, 0], ["Cd", "3b", 0, 0, 0.5], ["B", "6c", 0, 0, 0.2554], ["O", "18f", 0.0085, 0.2831, 0.7459]], "relaxed_in": "r²SCAN", "starting_structure": "a calculated one, made by putting other elements into a structure from the Materials Project or the Crystallography Open Database and relaxing it with the learned potential PET-OMat"}, "ground_state": {"method": "r²SCAN", "program": "our DFT code", "energy_above_hull_meV_per_atom": 0, "magnetic_order": "none"}, "run_times": {"this_property": ["Our DFT code, r²SCAN single point with Bader charges (10 atoms, 432 k-points): 18 s on 4 vCPUs (Intel Xeon)."]}}